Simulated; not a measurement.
{"material": "amorphous SiO₂/largely crystalline HfO₂ with an oxide layer of 50% Ga and 50% Y", "family": "dipole layers between amorphous silica and largely crystalline hafnia", "design": {"dopant": "Ga", "codopant": "Y", "share": 50}, "added_cations_1e14_per_cm2": {"Ga": 3.63, "Y": 3.63}, "method": "Learned potentials made this structure. NEP89 quenched the two films, and PET-MAD relaxed them, and then, with every mass set to 25 u, melted the middle of the stack at 5000 K, held it at 3200 K for 4.5 ps, cooled it to 1400 K in 9 ps and then to 100 K, and relaxed it. r²SCAN at 500 eV (PAW, Γ point, dipole correction) then relaxed it for up to 12 steps, towards 0.12 eV/Å. Atoms tagged 0 stayed where the potentials put them, and those tagged 2 moved as one body. The undoped stacks' and crystalline oxides' values were calculated beforehand in the DFT code, with the same PAW files. A threshold shift is the vacuum step of a blank, which is the same stack with a layer of HfO₂, less this stack's.", "check_against_measurements": "This method missed its check: for six elements, differences between mean shifts were 0.32 V off, where 0.25 was allowed and predicting no change gives 0.44. That supports a large change's direction, and not its size. The other quantities are unchecked. No measured shift was compared for Ga. Measured with Y alone, in other stacks: −0.14 V for 0.1 nm of its oxide, and −0.22 V for 0.7 nm (Zheng et al., IEEE Transactions on Electron Devices, 2022).", "limits": "There is no silicon channel, gate metal or fixed charge, and the layer was put at the interface by hand. The potentials have no explicit long-range electrostatics. PET-MAD's energies favour large dipoles more than r²SCAN's do, so it probably exaggerates differences between layers. The slab's free faces can set its gap. The melt's height is fixed by an assumed volume for each oxide, which the added thickness mostly repeats.", "note": "This is one small glass. Its step scatters from glass to glass by 0.6 to 1.2 V, depending on the layer, so only the mean of many is a prediction. A state's shares are as the DFT code divides it among the atoms, and another division would give other shares.", "zero_of_the_shifts": "The blank only adds HfO₂ to HfO₂, which should shift nothing, yet its vacuum step lies 0.26 ± 0.05 V from that of the stack with no layer, for an unknown cause. So the zero of these shifts is unsure by about that much, and those from the blank were mostly more negative than the measured ones. This layer's mean shift is negative from the blank and positive from the stack with no layer, so the calculation doesn't show which way it moves a threshold.", "threshold_shift_of_all_cells_V": {"mean": -0.249, "standard_error": 0.071, "cells": 126, "mean_from_the_stack_with_no_layer": 0.009}, "r2SCAN": {"vacuum_step_hafnia_less_silica_eV": -1.486, "slab_gap_eV": 4.273, "highest_filled_state_shares": {"O": 0.95, "Si": 0.01, "Hf": 0.0, "Y": 0.02, "Ga": 0.02}, "lowest_empty_state_shares": {"O": 0.4, "Si": 0.0, "Hf": 0.6, "Y": 0.0, "Ga": 0.0}, "threshold_shift_V": 0.712, "largest_force_left_eV_per_angstrom": 0.305, "dopants": {"Ga": {"effective_coordination_number": 4.1, "oxygen_bond_angstrom": 1.861, "share_of_its_oxygens_on_Si": 0.58, "share_of_its_oxygens_on_Hf": 0.25}, "Y": {"effective_coordination_number": 5.38, "oxygen_bond_angstrom": 2.265, "share_of_its_oxygens_on_Si": 0.42, "share_of_its_oxygens_on_Hf": 0.53}}, "Si_O_Si_bridges": 41, "oxygens_on_one_Si": 14, "O_O_bonds": 0}, "structure_from_the_learned_potentials": {"cell_angstrom": [10.5, 10.5, 29.0], "elements": "O O O O O O Si O O O O Si O Si O O O O O O Si Si O O O Si O O Si Si O O Si O O O Si Si O O O Si O Si O Si O O O O O Si Si Si O O Si Si O Si O Si O Si O O O Si O O O Si O O O Hf O O O Hf Hf Hf O O O Hf Hf O O O O O O O O O O O Hf O O Hf O Hf O Hf O O Hf Hf O O Hf O O Hf Hf Hf O O O O O Hf Hf Hf O O O O O O Hf O O O Hf Hf O O Hf Hf O O Y Ga O O O Y O O Y O Ga O Ga Ga O O O O O Y", "tags": "10001101011011010100010001101011110100110100101110011000110110110010001012112222121121221212222111111221211221212112211222212111121221121112221211111111111111111111", "positions_angstrom": [[0.676, 5.333, 13.293], [0.661, 9.747, 8.265], [6.392, 0.08, 6.0], [7.056, 6.276, 7.89], [8.406, 0.851, 12.017], [6.577, 4.661, 9.928], [3.548, 4.322, 8.512], [4.249, 1.135, 15.873], [1.014, 5.761, 5.642], [2.074, 3.614, 12.047], [4.817, 9.724, 10.586], [2.032, 4.522, 5.941], [3.306, 7.911, 9.679], [6.294, 9.901, 9.941], [0.21, 8.219, 6.147], [8.777, 2.195, 9.597], [8.786, 9.761, 6.99], [3.695, 5.419, 9.648], [6.623, 9.384, 8.414], [3.448, 2.837, 9.159], [7.683, 5.137, 8.821], [3.29, 9.478, 10.083], [4.848, 4.446, 7.542], [6.923, 8.059, 6.064], [3.56, 4.6, 5.289], [10.304, 6.263, 9.631], [5.069, 7.034, 11.488], [0.083, 6.417, 8.053], [0.521, 9.264, 9.868], [8.781, 2.547, 8.014], [7.251, 9.119, 11.051], [2.576, 6.327, 11.787], [4.017, 0.307, 14.352], [4.921, 9.447, 14.225], [0.452, 0.403, 5.886], [0.996, 5.041, 15.845], [10.4, 6.648, 6.443], [6.131, 1.59, 6.567], [0.606, 5.164, 10.505], [0.718, 9.827, 16.336], [1.228, 3.154, 5.492], [1.522, 5.095, 11.855], [7.602, 1.926, 7.126], [0.953, 1.858, 6.453], [0.236, 7.708, 10.165], [5.069, 4.354, 5.936], [8.745, 5.91, 9.807], [1.82, 9.628, 10.795], [7.367, 3.058, 11.703], [2.431, 1.623, 7.062], [10.278, 2.245, 7.507], [8.648, 9.78, 11.712], [7.809, 1.797, 10.845], [3.51, 1.493, 8.255], [5.62, 2.829, 5.615], [5.017, 1.381, 7.721], [5.982, 4.83, 14.402], [6.264, 4.225, 11.496], [8.871, 6.285, 5.957], [3.744, 6.665, 10.679], [9.717, 9.941, 10.51], [7.275, 6.494, 6.298], [6.582, 5.168, 12.861], [2.099, 9.255, 15.654], [2.263, 4.556, 7.553], [8.531, 4.134, 7.882], [6.631, 0.973, 10.08], [10.399, 9.663, 6.819], [6.222, 5.468, 5.543], [3.064, 0.186, 9.064], [9.849, 7.31, 15.452], [7.186, 9.444, 6.879], [4.771, 3.746, 11.65], [4.021, 10.232, 23.699], [3.28, 9.277, 16.818], [9.235, 8.11, 19.538], [9.257, 2.585, 21.697], [7.517, 7.792, 23.653], [7.523, 10.234, 23.701], [5.768, 3.833, 23.281], [5.791, 2.833, 19.619], [7.52, 1.174, 22.176], [2.149, 7.748, 15.082], [7.572, 1.481, 19.956], [4.019, 2.539, 23.648], [0.374, 0.21, 18.151], [4.023, 6.419, 22.175], [9.27, 0.055, 21.887], [2.421, 6.515, 18.089], [4.018, 4.982, 23.707], [0.705, 9.17, 19.378], [2.263, 2.579, 21.696], [0.524, 4.979, 23.711], [9.265, 7.833, 21.696], [5.772, 0.056, 21.884], [0.496, 1.438, 20.026], [0.652, 3.875, 19.255], [5.679, 6.77, 18.011], [2.313, 2.653, 19.503], [7.408, 6.722, 20.059], [7.596, 4.029, 19.9], [5.773, 9.084, 23.273], [5.766, 2.582, 21.693], [4.074, 5.308, 18.435], [7.518, 4.984, 23.711], [9.336, 2.897, 19.575], [5.787, 1.526, 18.099], [0.514, 2.537, 23.652], [9.267, 3.834, 23.286], [5.729, 8.163, 19.57], [5.772, 5.303, 21.891], [4.045, 1.419, 19.954], [7.52, 6.422, 22.181], [4.073, 6.679, 20.071], [2.462, 10.306, 14.486], [2.274, 9.081, 23.274], [0.524, 6.416, 22.179], [7.485, 0.255, 18.217], [5.813, 4.249, 18.098], [2.279, 7.828, 21.689], [7.513, 2.54, 23.654], [4.027, 7.79, 23.647], [9.272, 5.306, 21.899], [2.272, 7.846, 19.611], [4.02, 1.17, 22.174], [8.387, 2.756, 16.1], [0.482, 6.742, 20.024], [3.88, 9.199, 19.455], [8.87, 4.107, 17.685], [0.529, 7.787, 23.646], [3.165, 3.671, 17.481], [2.272, 5.301, 21.889], [9.271, 9.085, 23.279], [3.935, 3.971, 19.91], [5.848, 9.486, 17.825], [0.522, 10.228, 23.704], [7.439, 5.456, 18.458], [4.137, 0.27, 18.029], [7.105, 4.074, 15.32], [2.268, 0.053, 21.885], [0.519, 1.169, 22.178], [2.27, 3.832, 23.281], [2.227, 1.14, 18.077], [5.773, 7.831, 21.689], [5.23, 8.108, 16.049], [0.792, 6.572, 14.766], [9.128, 9.514, 17.932], [8.776, 8.927, 13.046], [9.364, 1.625, 17.997], [6.358, 7.853, 13.047], [7.784, 0.839, 16.22], [4.66, 3.841, 14.487], [8.988, 9.188, 15.304], [2.343, 2.823, 14.533], [3.616, 3.019, 12.887], [7.463, 9.238, 19.774], [3.619, 2.929, 15.831], [0.814, 3.768, 14.507], [4.218, 1.311, 13.135], [9.023, 6.744, 18.119], [9.845, 2.795, 14.898], [7.099, 8.352, 15.176], [5.501, 6.314, 14.825], [0.36, 5.548, 17.813]]}, "structure_after_r2SCAN": {"cell_angstrom": [10.5, 10.5, 29.0], "elements": "O O O O O O Si O O O O Si O Si O O O O O O Si Si O O O Si O O Si Si O O Si O O O Si Si O O O Si O Si O Si O O O O O Si Si Si O O Si Si O Si O Si O Si O O O Si O O O Si O O O Hf O O O Hf Hf Hf O O O Hf Hf O O O O O O O O O O O Hf O O Hf O Hf O Hf O O Hf Hf O O Hf O O Hf Hf Hf O O O O O Hf Hf Hf O O O O O O Hf O O O Hf Hf O O Hf Hf O O Y Ga O O O Y O O Y O Ga O Ga Ga O O O O O Y", "tags": "10001101011011010100010001101011110100110100101110011000110110110010001012112222121121221212222111111221211221212112211222212111121221121112221211111111111111111111", "positions_angstrom": [[0.56, 5.197, 12.912], [0.661, 9.747, 8.265], [6.392, 0.08, 6.0], [7.056, 6.276, 7.89], [8.388, 0.868, 12.001], [6.575, 4.67, 9.912], [3.548, 4.322, 8.512], [4.377, 0.792, 15.379], [1.014, 5.761, 5.642], [2.049, 3.491, 11.908], [4.847, 9.658, 10.534], [2.032, 4.522, 5.941], [3.271, 7.909, 9.638], [6.299, 9.95, 9.9], [0.21, 8.219, 6.147], [8.759, 2.206, 9.602], [8.786, 9.761, 6.99], [3.685, 5.432, 9.598], [6.623, 9.384, 8.414], [3.448, 2.837, 9.159], [7.683, 5.137, 8.821], [3.303, 9.469, 10.063], [4.848, 4.446, 7.542], [6.923, 8.059, 6.064], [3.56, 4.6, 5.289], [10.3, 6.268, 9.602], [5.13, 6.96, 11.306], [0.083, 6.417, 8.053], [0.554, 9.258, 9.861], [8.781, 2.547, 8.014], [7.343, 9.182, 10.933], [2.61, 6.228, 11.717], [4.207, 0.023, 13.863], [5.185, 9.204, 13.805], [0.452, 0.403, 5.886], [1.424, 4.639, 15.303], [10.4, 6.648, 6.443], [6.131, 1.59, 6.567], [0.708, 5.1, 10.242], [0.794, 9.538, 15.702], [1.228, 3.154, 5.492], [1.554, 4.992, 11.61], [7.602, 1.926, 7.126], [0.953, 1.858, 6.453], [0.203, 7.709, 10.19], [5.069, 4.354, 5.936], [8.748, 5.903, 9.828], [1.848, 9.604, 10.8], [7.336, 3.086, 11.715], [2.431, 1.623, 7.062], [10.278, 2.245, 7.507], [8.719, 9.831, 11.661], [7.78, 1.83, 10.844], [3.51, 1.493, 8.255], [5.62, 2.829, 5.615], [5.017, 1.381, 7.721], [5.852, 4.539, 14.362], [6.191, 4.209, 11.449], [8.871, 6.285, 5.957], [3.743, 6.664, 10.607], [9.799, 10.024, 10.495], [7.275, 6.494, 6.298], [6.351, 5.141, 12.861], [2.218, 8.997, 15.105], [2.263, 4.556, 7.553], [8.531, 4.134, 7.882], [6.588, 1.022, 10.08], [10.399, 9.663, 6.819], [6.222, 5.468, 5.543], [3.064, 0.186, 9.064], [10.317, 6.837, 15.315], [7.186, 9.444, 6.879], [4.722, 3.656, 11.43], [4.118, 10.03, 23.064], [3.307, 9.012, 16.345], [9.34, 7.896, 18.934], [9.355, 2.383, 21.063], [7.615, 7.59, 23.019], [7.62, 10.032, 23.067], [5.866, 3.631, 22.647], [5.877, 2.652, 19.007], [7.617, 0.972, 21.542], [2.437, 7.502, 14.512], [7.689, 1.278, 19.33], [4.116, 2.337, 23.014], [0.487, 0.012, 17.524], [4.121, 6.217, 21.541], [9.368, -0.147, 21.253], [2.517, 6.305, 17.433], [4.115, 4.78, 23.072], [0.822, 8.962, 18.723], [2.361, 2.377, 21.062], [0.621, 4.776, 23.077], [9.363, 7.631, 21.061], [5.87, -0.146, 21.25], [0.575, 1.216, 19.38], [0.763, 3.684, 18.657], [5.839, 6.583, 17.516], [2.427, 2.494, 18.866], [7.554, 6.509, 19.463], [7.71, 3.822, 19.296], [5.87, 8.882, 22.639], [5.863, 2.38, 21.059], [4.2, 5.113, 17.729], [7.616, 4.781, 23.076], [9.467, 2.704, 18.946], [5.866, 1.311, 17.522], [0.611, 2.334, 23.017], [9.365, 3.631, 22.651], [5.851, 7.964, 18.995], [5.869, 5.101, 21.257], [4.122, 1.216, 19.346], [7.618, 6.22, 21.547], [4.149, 6.454, 19.428], [2.669, 9.981, 13.918], [2.371, 8.879, 22.64], [0.621, 6.214, 21.544], [7.543, 0.053, 17.621], [5.929, 4.034, 17.52], [2.377, 7.626, 21.055], [7.61, 2.338, 23.02], [4.125, 7.587, 23.012], [9.369, 5.104, 21.264], [2.383, 7.624, 18.961], [4.117, 0.968, 21.539], [8.499, 2.479, 15.567], [0.566, 6.542, 19.37], [3.996, 8.985, 18.901], [9.036, 3.912, 17.115], [0.626, 7.585, 23.011], [3.273, 3.345, 17.004], [2.369, 5.099, 21.254], [9.368, 8.883, 22.644], [4.045, 3.806, 19.285], [5.933, 9.251, 17.22], [0.619, 10.026, 23.07], [7.548, 5.231, 17.852], [4.22, 0.035, 17.496], [7.164, 3.898, 15.066], [2.366, -0.149, 21.251], [0.616, 0.966, 21.544], [2.367, 3.63, 22.647], [2.319, 0.927, 17.432], [5.87, 7.629, 21.055], [5.189, 7.741, 15.602], [1.196, 6.227, 14.341], [9.222, 9.312, 17.332], [8.851, 8.857, 12.912], [9.483, 1.434, 17.339], [6.563, 7.794, 12.641], [7.848, 0.584, 15.654], [4.752, 3.354, 14.144], [9.056, 8.499, 15.138], [2.395, 2.321, 14.094], [3.658, 2.699, 12.559], [7.576, 9.038, 19.171], [3.626, 2.542, 15.408], [0.968, 3.446, 13.918], [4.361, 1.008, 12.618], [9.043, 6.605, 17.471], [9.931, 2.606, 14.348], [7.149, 7.558, 14.728], [5.022, 5.612, 15.242], [0.424, 5.374, 17.115]]}, "run_times": ["melt and quench of 2 cells with the learned potential PET-MAD, 64 runs (164 atoms): 1,965 to 5,488 s each on 4 vCPUs (AMD EPYC, Intel Xeon).", "r²SCAN relaxation, 127 runs (164 atoms): 103 to 983 s each on 16 vCPUs (AMD EPYC, Intel Xeon).", "HSE06 single point, 4 runs (164 atoms): 441 to 606 s each on 16 vCPUs (AMD EPYC)."]}